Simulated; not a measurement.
{"formula": "Ca5AuGa2", "space_group": "I4/mcm", "property": "electric field gradients and quadrupole couplings", "method": {"name": "r²SCAN", "program": "dft", "known_error": "These runs use's own PAW data, which differ from the ground state's."}, "notes": ["The gradients are for atoms at rest. Vzz is the tensor's principal value of largest size. A coupling is the size of eQVzz/h, for the isotope's tabulated quadrupole moment Q (Stone, IAEA, INDC(NDS)-0833, 2021). A site's number counts its element's sites in the structure's order.", "Spin–orbit coupling is left out, which can move the gradients at and beside Au. In our tests it moved some heavy elements' by next to nothing, and Bi's in Bi₂Se₃ by over half."], "caution": "Some of these results are doubtful; see the notes after them.", "values": {"sites": {"Ca1": {"Vzz_1e21_V_per_m2": 2.57, "asymmetry": 0.0, "isotope": "43Ca", "quadrupole_coupling_size_MHz": 2.54, "highest_NQR_line_MHz": 0.544}, "Ca2": {"Vzz_1e21_V_per_m2": -0.82, "asymmetry": 0.19, "isotope": "43Ca", "quadrupole_coupling_size_MHz": 0.806, "highest_NQR_line_MHz": 0.172}, "Au": {"Vzz_1e21_V_per_m2": -8.3, "asymmetry": 0.0, "Vzz_axis": "along c", "isotope": "197Au", "quadrupole_coupling_size_MHz": 110, "highest_NQR_line_MHz": 54.9}, "Ga": {"Vzz_1e21_V_per_m2": -6.55, "asymmetry": 0.27, "isotope": "69Ga", "quadrupole_coupling_size_MHz": 27.1, "highest_NQR_line_MHz": 13.7}}}, "structure": {"cell": {"a": 7.797, "c": 15.007}, "sites": [["Ca", "4c", 0, 0, 0], ["Ca", "16l", 0.1744, 0.6744, 0.1445], ["Au", "4a", 0, 0, 0.25], ["Ga", "8h", 0.3867, 0.8867, 0]], "relaxed_in": "r²SCAN", "starting_structure": "a calculated one from the Alexandria database"}, "ground_state": {"method": "r²SCAN", "program": "dft", "energy_above_hull_meV_per_atom": 32, "magnetic_order": "none"}, "notes_on_the_results": {"notes": ["By Löwdin's projections in the DFT code, Au's d orbitals hold 9.72 electrons, and dxy + dx²−y² − (dxz + dyz)/2 − dz² is −0.01, with z along the axis of Vzz. These counts move charge from anions to cations, so they compare only between sites with like neighbours, and to about 0.03 electron. A positive imbalance makes Vzz more positive, but uneven p orbitals, which aren't counted, often outweigh it.", "The gradient at Au is less sure than the known error says. Those of linear gold(I) were 11 to 38% too small, and those of square-planar gold(III) up to 1.9 mm/s off, most of all where the measured one is near zero.", "At Ca1, Ca2 and Ga, a coarser mesh of k-points may change the gradient by up to a quarter, or by 0.04 × 10²¹ V/m² where it is small."]}, "run_times": {"this_property": ["r²SCAN single point with electric field gradients (16 atoms, 432 k-points): 1.7 min on 4 vCPUs (Intel Xeon).", "r²SCAN single point with electric field gradients on a coarser k-mesh as a check (16 atoms, 200 k-points): 61 s on 4 vCPUs (Intel Xeon).", "r²SCAN single point (16 atoms, 200 k-points): 43 s on 4 vCPUs (AMD EPYC).", "Together these used 14 vCPU-minutes."]}}